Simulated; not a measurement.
{"formula": "Au2AlSn", "space_group": "P2_1/m", "property": "orbital make-up of the electronic states", "method": {"name": "r²SCAN, with Löwdin's projections of the states", "program": "our DFT code", "known_error": "In our tests on 61 crystals, our DFT code and VASP agreed within 0.05 eV on a centre and 1 point on a share nine times in ten, but another choice of orbitals often changes a share by 10 to 60% of itself, and typically moves a centre by 0.1 eV, or by 0.3 for an early metal's d and 0.7 for a metal's p."}, "notes": ["Our DFT code projects the states on free atoms' orbitals, made orthogonal by Löwdin's method, and our own script averages over energy, so counts and shares are approximate.", "A shell's centre is the mean energy of the middle 80% of its filled states, over all its element's atoms, and its marks are the means around their 10% and 90% points. Its count includes its share of the bonds, so a formally empty shell has one too.", "Energies are from the Fermi level, and states are counted down to −12 eV, or −17 for Al 3p, Sn 5s and Sn 5p. A shell may have gaps between its marks, so its centre is a mean and needn't be a level. Weight in a distant band can pull a mark far out, and the centre too.", "Densities of states are of both spins, and are converged to about 5%, except beside narrow peaks and in dips. Those at the Fermi level are averaged over about 0.1 eV, so beside a steep edge they take in its tail.", "The rest of the states lies in shells that aren't named, such as most elements' outer s, or in no orbital, as between the atoms. Most metals' empty p shells aren't projected on, so their neighbours' counts and shares take in part of that weight.", "These states are calculated without spin–orbit coupling, which would split Au 5d and Sn 5p."], "structure": {"cell": {"a": 5.486, "b": 4.177, "c": 7.142, "beta": 108.63}, "sites": [["Au", "2e", 0.1808, 0.25, 0.2546], ["Au", "2e", 0.2035, 0.25, 0.8336], ["Al", "2e", 0.6961, 0.25, 0.9277], ["Sn", "2e", 0.7182, 0.25, 0.4289]], "relaxed_in": "r²SCAN", "starting_structure": "a calculated one from the Alexandria database"}, "values": {"filled_shells": {"Au 5d": {"electrons_per_atom": 9.6, "centre_eV": -5.48, "lower_mark_eV": -6.9, "upper_mark_eV": -3.9}, "Al 3p": {"electrons_per_atom": 2.2, "centre_eV": -4.52, "lower_mark_eV": -8.7, "upper_mark_eV": -0.7}, "Sn 5s": {"electrons_per_atom": 1.7, "centre_eV": -6.83, "lower_mark_eV": -10.1, "upper_mark_eV": -1.6}, "Sn 5p": {"electrons_per_atom": 2.5, "centre_eV": -3.76, "lower_mark_eV": -7.9, "upper_mark_eV": -0.7}}, "states_at_the_fermi_level_per_eV_per_atom": 0.3, "mean_states_per_eV_per_atom_in_ranges_from_the_fermi_level": {"−1.5 to 0 eV": 0.31, "−0.3 to 0 eV": 0.29, "0 to 0.3 eV": 0.3, "0 to 1.5 eV": 0.34}, "shares_at_the_fermi_level_percent": {"Sn 5p": 30, "Al 3p": 25, "Au 5d": 12, "Sn 5s": 10, "the rest": 23}, "states_at_the_fermi_level_per_eV_per_atom_of_its_element": {"Au 5d": 0.073, "Al 3p": 0.3, "Sn 5s": 0.12, "Sn 5p": 0.35}}, "ground_state": {"method": "r²SCAN", "program": "our DFT code", "energy_above_hull_meV_per_atom": 58, "magnetic_order": "none"}, "notes_on_the_results": {"notes": ["Within 1.5 eV of the Fermi level the density of states, per eV and atom and averaged over about 0.1 eV, is highest (0.38) at +1.35 eV. Within 1.5 eV of the Fermi level it is lowest (0.28) at +0.05 eV."]}, "run_times": {"this_property": ["Our DFT code, r²SCAN single point with density of states (8 atoms, 378 k-points, 2,080-point k-mesh for the density of states): 34 s on 16 vCPUs (AMD EPYC)."]}}